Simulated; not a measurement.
{"formula": "ZnIn4", "space_group": "I4/m", "property": "orbital make-up of the electronic states", "method": {"name": "r²SCAN, with Löwdin's projections of the states", "program": "our DFT code", "known_error": "In our tests on 61 crystals, our DFT code and VASP agreed within 0.05 eV on a centre and 1 point on a share nine times in ten, but another choice of orbitals often changes a share by 10 to 60% of itself, and typically moves a centre by 0.1 eV, or by 0.3 for an early metal's d and 0.7 for a metal's p."}, "notes": ["Our DFT code projects the states on free atoms' orbitals, made orthogonal by Löwdin's method, and our own script averages over energy, so counts and shares are approximate.", "A shell's centre is the mean energy of the middle 80% of its filled states, over all its element's atoms, and its marks are the means around their 10% and 90% points. Its count includes its share of the bonds, so a formally empty shell has one too.", "In our tests against measurement (in arXiv:1505.05245 and arXiv:2007.11150), r²SCAN put the d states of Zn and Cd 1.6 to 3.2 eV too high.", "Energies are from the Fermi level, and states are counted down to −17 eV. A shell may have gaps between its marks, so its centre is a mean and needn't be a level. Weight in a distant band can pull a mark far out, and the centre too.", "Densities of states are of both spins, and are converged to about 5%, except beside narrow peaks and in dips. Those at the Fermi level are averaged over about 0.1 eV, so beside a steep edge they take in its tail.", "The rest of the states lies in shells that aren't named, such as most elements' outer s, or in no orbital, as between the atoms. Most metals' empty p shells aren't projected on, so their neighbours' counts and shares take in part of that weight.", "These states are calculated without spin–orbit coupling, which would split In 5p."], "values": {"filled_shells": {"Zn 3d": {"electrons_per_atom": 10.0, "centre_eV": -7.45, "lower_mark_eV": -7.6, "upper_mark_eV": -7.3}, "In 5s": {"electrons_per_atom": 1.3, "centre_eV": -4.69, "lower_mark_eV": -8.7, "upper_mark_eV": -1.0}, "In 5p": {"electrons_per_atom": 1.9, "centre_eV": -3.72, "lower_mark_eV": -8.0, "upper_mark_eV": -0.6}}, "states_at_the_fermi_level_per_eV_per_atom": 0.41, "mean_states_per_eV_per_atom_in_ranges_from_the_fermi_level": {"−1.5 to 0 eV": 0.4, "−0.3 to 0 eV": 0.42, "0 to 0.3 eV": 0.41, "0 to 1.5 eV": 0.42}, "shares_at_the_fermi_level_percent": {"In 5p": 60, "In 5s": 27, "the rest": 13}, "states_at_the_fermi_level_per_eV_per_atom_of_its_element": {"Zn 3d": 0.006, "In 5s": 0.13, "In 5p": 0.3}}, "structure": {"cell": {"a": 7.384, "c": 4.396}, "sites": [["Zn", "2a", 0, 0, 0], ["In", "8h", 0.21, 0.4038, 0]], "relaxed_in": "r²SCAN", "starting_structure": "a calculated one from the Alexandria database"}, "ground_state": {"method": "r²SCAN", "program": "our DFT code", "energy_above_hull_meV_per_atom": 83, "magnetic_order": "none"}, "notes_on_the_results": {"notes": ["Within 1.5 eV of the Fermi level the density of states, per eV and atom and averaged over about 0.1 eV, is highest (0.46) at +1.05 eV. Within 1.5 eV of the Fermi level it is lowest (0.37) at −1.30 eV.", "The remaining notes are on the crystal's structure and ground state.", "Another structure of this formula, one from Alexandria in space group Fmmm, lies 21 meV per atom below the crystal."]}, "run_times": {"this_property": ["Our DFT code, r²SCAN single point with density of states (5 atoms, 10×10×10 k-mesh, 17×17×17 k-mesh for the density of states): 26 s on 16 vCPUs (Intel Xeon)."]}}